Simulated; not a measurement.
{"material": "PbGeO₃/NaNbO₃ on NaNbO₃(001)", "family": "junctions of perovskite oxides", "design": {"substrate": "NaNbO3", "face": "001", "first": "PbGeO3", "second": "NaNbO3"}, "method": "PAW at 520 eV. Each layer is relaxed in r²SCAN as a strained bulk crystal. Its band edges are those of a dielectric-dependent hybrid, which is PBE0 with its share of exact exchange set once to the inverse of the layer's electronic permittivity in r²SCAN. r²SCAN adds the shifts from a finer k-mesh and from spin–orbit coupling. The potentials at the atoms of an r²SCAN superlattice line up the two layers, whose middles are held while the interfaces relax, and the barriers are the mean of its two interfaces'.", "check_against_measurements": {"summary": "The barrier for holes was compared with five measured junctions (Schafranek et al., 2011; Treske et al., 2015; Baniecki et al., 2017; Kim et al., 2019; Hoffmann et al., 2026), which are too few for a verdict. Two of the five are photoemission values that their authors think 0.3 and 0.4 eV too small, and two more junctions were left out since laboratories disagree. Its mean error was 0.58 eV in a value, more than the measured values' mean size of 0.34 eV, and 0.43 eV in a change between two junctions, which beats predicting no change (0.73 eV) only through one of the five. Two barriers calculated as 1.1 eV were measured as 0.16 and 0.30 eV, and one calculated as −0.54 eV as 0.15 eV. HSE06, which hadn't been chosen beforehand, did better on the same five, with 0.37 eV in a value and 0.16 eV in a change. The barrier for electrons did worse than predicting no change, with a mean error of 1.2 eV on six junctions, whose values were derived from valence offsets and gaps, or from tunnelling fits that their authors call underestimates (Kim et al., 2017 and 2019; Cho et al., 2021). Alloys and the gaps are unchecked.", "properties": {"barrier for holes": {"bar": "missed, with too few cases, an error in a change of 0.43 eV, against a bar of 0.35 and 0.73 for predicting no change, and an error in a value of 0.58 eV, against a bar of 0.17", "least_change_taken_as_resolved": "0.75 eV"}}, "failed": {"barrier for electrons": "an error in a change of 0.83 eV, against a bar of 0.13 and 0.27 for predicting no change"}}, "no_result": "A layer has next to no gap in r²SCAN, so it has no permittivity to set the hybrid by.", "run_times": ["r²SCAN relaxation of a strained layer in the DFT code, 4 runs (20 atoms): 21 to 47 s each on 16 vCPUs (AMD EPYC, Intel Xeon).", "r²SCAN bands and permittivity of a strained layer in the DFT code, with no result: 19 s on 16 vCPUs (Intel Xeon).", "r²SCAN bands and permittivity of a strained layer in the DFT code (20 atoms): 62 s on 16 vCPUs (AMD EPYC).", "r²SCAN relaxation of the superlattice (120 atoms): 462 s on 16 vCPUs (Intel Xeon)."]}